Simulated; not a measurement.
{"property": "capture of carriers at a defect's level", "host": "germanium", "formula": "Ge", "space_group": "Fd-3m", "defect": "a vacancy of Ge next to an interstitial Li", "symbol": "v_Ge–Li_i", "level": "(0/-1)", "method": "Every value is calculated by DFT, and not measured, in a plane-wave PAW program. The cell has 216 sites, on the measured lattice (at 298 K, doi:10.1107/S0021889875010965). Each charge's start came from a search of many sites, shapes and spins in r²SCAN and HSE06, on an earlier build. HSE06 relaxed those starts. To find two states that a downhill path joins, one charge's structure is then given the other charge and relaxed. There is no spin–orbit coupling, dispersion term, vibrational entropy or narrowing of the gap by vibrations.", "no_result_in_HSE06": "v_Ge–Li_i(0) has a carrier that is spread over the cell. When the lowest v_Ge–Li_i(-1) was given a hole, a carrier stayed spread over the cell as it relaxed. No two localised states with their level in the gap were obtained. So it has no curves, which doesn't show that the real defect lacks this level.", "run_times": ["HSE06 relaxation and search for lower electronic states in the DFT code, 3 runs (216 atoms): 54 to 59 s each on one H100."]}